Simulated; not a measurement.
{"formula": "V3Rh4Cu", "space_group": "Pmma", "property": "magnetic ground state among collinear orders", "method": {"name": "r²SCAN", "program": "dft", "known_error": "On metals of V to Ni other than oxides and halides in our tests, it told rightly whether a magnet has a net moment or is an antiferromagnet in 82 of 96, made strong magnets' net moments 14% too large on average, and gave moments to 13 of 22 that have no magnetic order. Its competing phases and elements may have used any of our builds. Put on one zero, their energies agreed within 0.13 meV per atom in nine of ten, but about one magnetic run in fifty ended in another state."}, "notes": ["The moments are spins alone, and a site's is that within a sphere whose radius is about 0.4 of its atom's shortest bond.", "A label such as V2 counts that element's sites, in the structure's order.", "Plain r²SCAN's moments in the antiferromagnetic metals that we tested were about right where the measured ones are large, but 1 to 2 μB too high where those are about 2 μB or less. Plain r²SCAN also gives moments, small or large, to many metals that have no magnetic order."], "caution": "Some of these results are doubtful; see the notes after them.", "structure": {"cell": {"a": 8.596, "b": 5.51, "c": 4.478}, "sites": [["V", "2a", 0, 0, 0], ["V", "2e", 0.25, 0, 0.3707], ["V", "2f", 0.25, 0.5, 0.3541], ["Rh", "4h", 0, 0.2488, 0.5], ["Rh", "4k", 0.25, 0.2547, 0.8742], ["Cu", "2b", 0, 0.5, 0]], "relaxed_in": "r²SCAN", "starting_structure": "a calculated one from the Alexandria database"}, "values": {"magnetic_order": "antiferromagnetic", "kind_of_order_is_decided_in_this_method": true, "net_moment_μB_per_formula_unit": 0.0, "site_moments_μB": {"V2": [1.25, -1.25], "V3": [0.49, -0.49], "Rh2": [0.06, -0.06, 0.02, -0.02]}, "list_of_orders": [{"order": "the ground state's order (spins opposed in half of the V2–V3 pairs at 2.76 Å, none of the V2–V2 pairs at 4.45 Å, all at 4.47 Å, all of the V3–V3 pairs at 4.47 Å and none at 4.49 Å)", "energy_meV_per_magnetic_atom": -69}, {"order": "spins opposed in none of the V2–V2 pairs at 4.45 Å and all at 4.47 Å (1.3 μB on only 1/3 of the V)", "energy_meV_per_magnetic_atom": -67}, {"order": "spins opposed in all of the V2–V2 pairs at 4.45 Å and none at 4.47 Å (1.2 μB on only 1/3 of the V)", "energy_meV_per_magnetic_atom": -64}, {"order": "parallel spins (0.5 to 1.2 μB on V)", "energy_meV_per_magnetic_atom": 0}]}, "ground_state": {"method": "r²SCAN", "program": "dft", "energy_above_hull_meV_per_atom": 39}, "notes_on_the_results": {"notes": ["By their coarse meshes of k-points, the list's energies can be several meV off.", "Spins are parallel out to 4.45 Å, and opposed in all of the V2–V2 pairs at 4.48 Å and in all at 5.43 Å. That leaves out the V atoms with smaller moments.", "This is the lowest state found from 35 collinear starts. The list's distances and energies, per magnetic atom, are from rougher runs with fewer k-points, on the structure relaxed from parallel spins. With the two compared states relaxed and with the full k-points, this state lies 80 meV per magnetic atom below parallel spins. The list leaves out further states, from −56 up. The atoms that count as magnetic here are 1/3 of the V."]}}